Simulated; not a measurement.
{"formula": "TiVZn", "space_group": "P2_1/m", "property": "magnetic moments under pressure", "method": {"name": "r²SCAN, from cells of slightly less and more volume with the shape and atoms relaxed, at 0 K", "program": "dft", "known_error": "In our tests of r²SCAN on three strongly magnetic metals, the net moment's fall with pressure was within 12% of the measured one in two of them, but three times too small in YFe₂, and in 29 crystals whose d ln m/d ln V was 1 or more, another meta-GGA found no magnetic order in half, and typically differed by a factor of two in the rest."}, "notes": ["r²SCAN can give V, Cr or Mn moments that are too large, or that the real metal lacks, and may then make it far too soft. In one test, on ten metals in which a third or more of the atoms were of those elements and had at least 1 μB, three bulk moduli were 24 to 43% below the measured ones, and the rest within 18%.", "The remaining notes are on the crystal's structure and ground state.", "r²SCAN can give a metal moments that are too large, or that the real one lacks, and can choose the wrong order."], "structure": {"cell": {"a": 2.81, "b": 4.318, "c": 7.423, "beta": 94.25}, "sites": [["Ti", "2e", 0.0059, 0.25, 0.2462], ["V", "2e", 0.664, 0.25, 0.5688], ["Zn", "2e", 0.462, 0.25, 0.9084]], "relaxed_in": "r²SCAN", "starting_structure": "a calculated one from the Alexandria database"}, "values": {"log_moment_slope_with_log_volume": 3.1, "hydrostatic_bulk_modulus_GPa": 112}, "ground_state": {"method": "r²SCAN", "program": "dft", "energy_above_hull_meV_per_atom": 44, "magnetic_order": "antiferromagnetic"}, "notes_on_the_results": {"notes": ["With 2% less and more volume (steps of 0.02 in ln V), and the shape and atoms relaxed, in the same magnetic order, the pressure changes by +2.34 and −2.14 GPa, which is a bulk modulus of 112 GPa. Each 1% of volume changes a by 0.35%, b by 0.36% and c by 0.29%, and the angles too.", "The integral of the spin density's size, which is 0.72 μB per atom, changes by −6.32% when squeezed and by +6.08% when stretched, so d ln m/d ln V is 3.10."]}, "run_times": {"this_property": ["r²SCAN relaxation in a fixed cell, 7 runs (12 atoms, 480 k-points, spin-polarised): from 24 s (3 steps) to 77 s (5 steps) on 16 vCPUs, summing to 6.2 min."]}}